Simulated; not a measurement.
{"formula": "La2ZnSnO6", "space_group": "R-3", "property": "refractive index and optical absorption", "method": {"name": "r²SCAN by independent particles, moved to HSE06's gap, without excitons, local fields, phonons or spin–orbit coupling", "program": "dft", "known_error": "In our tests on 54 crystals with direct gaps over 1.2 eV, it missed the refractive index measured below the gap by 3% on average, while Abbe numbers were about a quarter too high, and absorption near the edge was often only half the measured."}, "notes": ["r²SCAN misplaces the f levels of La, so the transitions from or to them are unreliable.", "The remaining notes are on the crystal's structure and ground state.", "The gap in r²SCAN is typically 20 to 30% too narrow, by our tests."], "values": {"refractive_index_at_long_wavelengths": 2.05, "electronic_permittivity": 4.2, "refractive_index_at_589_nm": 2.09, "refractive_index_at_589_nm_by_polarisation": {"across c": 2.11, "along c": 2.03}, "birefringence_at_long_wavelengths": 0.077, "birefringence_at_589_nm": 0.081, "abbe_number": 39, "onset_of_direct_absorption_at_1_per_μm_eV": 5.45, "onset_above_band_gap_eV": 0.64, "onset_of_direct_absorption_at_10_per_μm_eV": 5.83, "direct_absorption_at_589_nm_per_μm": 0, "efficiency_of_an_ideal_solar_cell_0.5_μm_thick_by_direct_absorption_percent": 0.0}, "structure": {"cell": {"a": 5.743, "c": 13.698}, "sites": [["La", "6c", 0, 0, 0.2499], ["Zn", "3a", 0, 0, 0], ["Sn", "3b", 0, 0, 0.5], ["O", "18f", 0.0057, 0.4165, 0.2503]], "relaxed_in": "r²SCAN", "starting_structure": "a calculated one from the Alexandria database"}, "ground_state": {"method": "r²SCAN", "program": "dft", "energy_above_hull_meV_per_atom": 38, "magnetic_order": "none"}, "notes_on_the_results": {"notes": ["Every transition is moved up by 1.06 eV, which makes the least direct gap 4.81 eV, as in HSE06. That is also its band gap.", "The transition across r²SCAN's least direct gap, at Γ, is forbidden or nearly so: its Kane energy 2|p|²/m is under 0.01 eV. The first transition at that point whose mean Kane energy is 1 eV or more lies 0.64 eV higher.", "Direct absorption that is under 1 per μm, but can still matter in a thick piece, begins at the least direct gap of 4.81 eV.", "Some polarisation reaches 1 per μm at 5.43 eV, and at 5.54 eV all of them do, a spread of 0.11 eV. By axis, it is first reached at 5.54 eV across c and 5.43 eV along c.", "Up to 12 eV, the mean ε₂, smoothed, has peaks of 5.6 at 7.3 eV and 6.4 at 8.9 eV.", "The onsets share the error of HSE06's gap. In our tests on crystals other than halides to which it gave 4 to 6 eV, HSE06 missed 14 measured band gaps by 0.4 eV on average, nearly always too narrow, and 28 edges of absorption by as much, either way."]}, "run_times": {"this_property": ["HSE06 single point with band energies (10 atoms, 50 k-points, bands at 2 k-points): 10 s on 16 vCPUs (AMD EPYC).", "r²SCAN single point with independent-particle optics, 2 runs (10 atoms, 5×5×5 k-mesh): 10 s (1 k-point for the optics, 42 empty bands) and 2.5 min (54 empty bands) on 4 vCPUs (AMD EPYC).", "Together these used 14 vCPU-minutes."]}}